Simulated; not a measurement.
{"formula": "CuSO4·H2O", "space_group": "P-1", "property": "band gap and magnetic moments under pressure", "method": {"name": "r²SCAN, from cells of slightly less and more volume with the shape and atoms relaxed, at 0 K", "program": "dft", "known_error": "In our tests of r²SCAN on nine mostly stiff crystals without moments, the gap's dE/d ln V was on average 1.0 eV from the measured one and its dE/dP 7 meV per GPa, though a soft crystal's error per GPa can be many times that, and those tests say nothing of a magnet's slopes."}, "notes": ["The remaining notes are on the crystal's structure and ground state.", "r²SCAN can choose the wrong magnetic order, or give one to a crystal that really has none."], "caution": "The crystal's structure or ground state is in some doubt; see the notes after the results.", "structure": {"cell": {"a": 5.002, "b": 5.213, "c": 7.647, "alpha": 110.36, "beta": 107.89, "gamma": 87.95}, "sites": [["Cu", "1a", 0, 0, 0], ["Cu", "1h", 0.5, 0.5, 0.5], ["H", "2i", 0.006, 0.451, 0.6746], ["H", "2i", 0.1915, 0.58, 0.2111], ["S", "2i", 0.3879, 0.0796, 0.7611], ["O", "2i", 0.1493, 0.4635, 0.2787], ["O", "2i", 0.254, 0.1778, 0.918], ["O", "2i", 0.2792, 0.211, 0.6156], ["O", "2i", 0.301, 0.8394, 0.1487], ["O", "2i", 0.338, 0.7768, 0.6746]], "relaxed_in": "r²SCAN", "starting_structure": "a measured one from the Crystallography Open Database"}, "values": {"gap_slope_with_pressure_meV_per_GPa": -50.1, "gap_slope_with_log_volume_eV": 2.13, "least_direct_gap_slope_with_log_volume_eV": 2.12, "log_moment_slope_with_log_volume": 0.05, "hydrostatic_bulk_modulus_GPa": 42.4}, "ground_state": {"method": "r²SCAN", "program": "dft", "energy_above_hull_meV_per_atom": 0, "band_gap_eV": 1.6, "magnetic_order": "antiferromagnetic"}, "notes_on_the_results": {"notes": ["With 2% less and more volume (steps of 0.02 in ln V), and the shape and atoms relaxed, in the same magnetic order, the pressure changes by +0.92 and −0.78 GPa, which is a bulk modulus of 42.4 GPa. Each 1% of volume changes a by 0.10%, b by 0.37% and c by 0.42%, and the angles too.", "The r²SCAN gap changes by −42 meV when squeezed and by +43 meV when stretched, so dE/d ln V is 2.13 eV and dE/dP is −50.1 meV per GPa.", "The least direct gap changes by −42 meV when squeezed and by +43 meV when stretched, so its dE/d ln V is 2.12 eV and its dE/dP is −50.0 meV per GPa.", "The integral of the spin density's size, which is 0.12 μB per atom, changes by −0.10% when squeezed and by +0.10% when stretched, so d ln m/d ln V is 0.05.", "The remaining notes are on the crystal's structure and ground state.", "Without a U, the gap in r²SCAN of a compound with moments on an open d shell can be several times too narrow."]}, "run_times": {"this_property": ["r²SCAN relaxation in a fixed cell, 11 runs (36 atoms, 120 k-points, spin-polarised): from 55 s (2 steps) to 3.4 min (7 steps) on 16 vCPUs (AMD EPYC), summing to 22 min.", "r²SCAN single point with band energies, 3 runs (36 atoms, 120 k-points, bands at 39 k-points, spin-polarised): 36 to 45 s each on 16 vCPUs (AMD EPYC), summing to 2.0 min.", "Together these used 6.4 vCPU-hours."]}}